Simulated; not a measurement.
{"formula": "CsCuF3", "space_group": "I4/mcm", "property": "altermagnetism and spin splitting", "method": {"name": "r²SCAN+U (U = 3 eV on Cu)", "program": "dft", "known_error": "Its classing of a given order agreed with a second analysis for all 137 antiferromagnets in our tests, so it is as sure as the calculated order and structure."}, "notes": ["In the calculated order, spins are opposed in all of the Cu–Cu pairs at 3.96 Å and in none at 4.52 Å. The real crystal's pattern can be another.", "The remaining notes are on the crystal's structure and ground state.", "In our tests on five chlorides and bromides, the gap in r²SCAN with a U was up to 1.5 eV too narrow. We have tested no fluoride, whose gap may be several eV too narrow.", "r²SCAN+U can choose the wrong magnetic order, or give one to a crystal that really has none."], "structure": {"cell": {"a": 6.396, "c": 7.922}, "sites": [["Cs", "4a", 0, 0, 0.25], ["Cu", "4d", 0, 0.5, 0], ["F", "4b", 0, 0.5, 0.25], ["F", "8h", 0.2057, 0.7057, 0]], "relaxed_in": "r²SCAN+U (U = 3 eV on Cu)", "starting_structure": "a calculated one, made by putting other elements into a structure from the Materials Project or the Crystallography Open Database and relaxing it with the learned potential PET-OMat"}, "values": {"is_altermagnet": false, "largest_spin_moment_within_a_sphere_μB": 0.76, "best_other_order_less_best_altermagnet_meV_per_magnetic_atom": -2.6}, "ground_state": {"method": "r²SCAN+U", "program": "dft", "energy_above_hull_meV_per_atom": 4, "magnetic_order": "antiferromagnetic"}, "notes_on_the_results": {"notes": ["It isn't an altermagnet, since a translation takes one spin's atoms to the other's, which makes the two spins' bands the same at every k-point. Of the orders that were searched, the best altermagnet lies 2.6 meV per Cu higher. That compares the best order of each sort on the structure and k-points of the search's rougher runs, and so leaves out what each gains by relaxing."]}}